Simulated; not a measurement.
{"formula": "Ca8PtAu2", "space_group": "C2/m", "property": "Bader charges", "method": {"name": "r²SCAN, with Bader's analysis of the density", "program": "our DFT code", "known_error": "In our tests on over 100 crystals, our DFT code's and VASP's mean charges of an element differed by 0.01 e in the median, and by about 0.3 e at most, in perchlorates, where our DFT code's match a calculation with all the electrons."}, "notes": ["Sites are numbered by element in the order of the structure's list, and are given only where an element's atoms differ by 0.05 e or more.", "A Bader charge is not an oxidation state: in a salt it's usually smaller, and in an alloy it also counts how the atoms share the space.", "Our own script averages the atoms' charges, and gives any maximum of the density on a bond between two like atoms of a non-metal or metalloid to those atoms.", "Electrons between the atoms, as in an electride, count as an atom's unless the density has a maximum there.", "The values leave out spin–orbit coupling."], "values": {"mean_charges_e": {"Ca": 1.16, "Pt": -3.29, "Au": -2.99}, "charges_of_unlike_sites_e": {"Ca1": 1.05, "Ca2": 1.17, "Ca3": 1.21}, "mean_basin_volumes_Å3": {"Ca": 21.9, "Pt": 67.8, "Au": 67.1}}, "structure": {"cell": {"a": 12.69, "b": 9.12, "c": 6.844, "beta": 107.89}, "sites": [["Ca", "4i", 0.1331, 0, 0.7438], ["Ca", "4i", 0.4215, 0, 0.2215], ["Ca", "8j", 0.1473, 0.2031, 0.25], ["Pt", "2a", 0, 0, 0], ["Au", "4i", 0.3206, 0, 0.5652]], "relaxed_in": "r²SCAN", "starting_structure": "a calculated one from the Alexandria database"}, "ground_state": {"method": "r²SCAN", "program": "our DFT code", "energy_above_hull_meV_per_atom": 50, "magnetic_order": "none"}, "run_times": {"this_property": ["Our DFT code, r²SCAN single point with Bader charges (11 atoms, 256 k-points): 21 s on 16 vCPUs (AMD EPYC)."]}}